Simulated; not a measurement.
{"formula": "MgSnVF6", "space_group": "P-31c", "property": "orbital make-up of the electronic states", "method": {"name": "r²SCAN+U (U = 1 eV on V), with Löwdin's projections of the states", "program": "our DFT code", "known_error": "In our tests on eleven compounds of Cr to Ni, VASP's U, which acts on other orbitals than our DFT code's, gave the d states 1 to 9 points more of the valence edge, in one made the lowest empty state another band's, and moved the d states' centre up by up to 0.4 eV and the anion's p down by up to 0.6 in the five where those were compared, while another choice of orbitals often changes a share by 10 to 60% of itself."}, "notes": ["Our DFT code projects the states on free atoms' orbitals, made orthogonal by Löwdin's method, and our own script averages over energy, so counts and shares are approximate.", "A shell's centre is the mean energy of the middle 80% of its filled states, over all its element's atoms, and its marks are the means around their 10% and 90% points. Its count includes its share of the bonds, so a formally empty shell has one too.", "What a shell has below the lowest energy that is counted, as in the 2s bands of N, O and F, is left out, so its count can be short.", "Energies are from the valence-band top, and states are counted down to −12 eV, or −17 for Sn 5s. A shell may have gaps between its marks, so its centre is a mean and needn't be a level. Weight in a distant band can pull a mark far out, and the centre too.", "The U lowers the filled states of the shell that it acts on and raises the empty ones, so these figures depend on its size.", "The shares of the highest filled and the lowest empty state are means over any states that are degenerate with them. Those within 0.3 eV can differ, since a flatter band nearby can outweigh that state.", "The rest of the states lies in shells that aren't named, such as most elements' outer s, or in no orbital, as between the atoms. Most metals' empty p shells aren't projected on, so their neighbours' counts and shares take in part of that weight.", "These states are calculated without spin–orbit coupling, which would split Sn 5p.", "The remaining notes are on the crystal's structure and ground state.", "In our tests on five chlorides and bromides, the gap in r²SCAN with a U was up to 1.5 eV too narrow. We have tested no fluoride, whose gap may be several eV too narrow.", "r²SCAN+U can choose the wrong magnetic order, or give one to a crystal that really has none."], "caution": "The crystal's structure or ground state is in some doubt; see the notes after the results.", "structure": {"cell": {"a": 5.38, "c": 10.131}, "sites": [["Mg", "2c", "1/3", "2/3", 0.25], ["Sn", "2b", 0, 0, 0], ["V", "2d", "2/3", "1/3", 0.25], ["F", "12i", 0.0132, 0.3668, 0.1429]], "relaxed_in": "r²SCAN+U (U = 1 eV on V)", "starting_structure": "a calculated one from the Alexandria database"}, "values": {"filled_shells": {"Sn 5s": {"electrons_per_atom": 1.9, "centre_eV": -5.38, "lower_mark_eV": -9.1, "upper_mark_eV": -2.6}, "Sn 5p": {"electrons_per_atom": 0.6, "centre_eV": -7.07, "lower_mark_eV": -7.8, "upper_mark_eV": -6.0}, "V 3d": {"electrons_per_atom": 3.4, "centre_eV": -0.77, "lower_mark_eV": -6.6, "upper_mark_eV": -0.1}, "F 2p": {"electrons_per_atom": 5.7, "centre_eV": -6.36, "lower_mark_eV": -7.7, "upper_mark_eV": -5.3}}, "shares_within_0.3_eV_of_the_valence_band_top_percent": {"V 3d": 91, "F 2p": 7, "the rest": 1}, "shares_within_0.3_eV_of_the_conduction_band_bottom_percent": {"Sn 5p": 69, "F 2p": 6, "V 3d": 6, "the rest": 19}, "shares_of_the_highest_filled_state_percent": {"V 3d": 87, "F 2p": 11, "Sn 5s": 1}, "shares_of_the_lowest_empty_state_percent": {"Sn 5p": 65, "F 2p": 7, "the rest": 27}, "other_spins_edge_below_the_valence_band_top_eV": 2.45, "other_spins_edge_above_the_conduction_band_bottom_eV": 0.14, "top_and_bottom_have_opposite_spins": false}, "ground_state": {"method": "r²SCAN+U", "program": "our DFT code", "energy_above_hull_meV_per_atom": 86, "magnetic_order": "ferromagnetic", "kind_of_order_is_decided_in_this_method": false}, "notes_on_the_results": {"notes": ["The remaining notes are on the crystal's structure and ground state.", "The magnetic order is undecided, since the lowest states are too close to rank with confidence.", "The gap depends on the order: in r²SCAN+U and on the same k-points, another state, with opposed spins and no net moment, has a gap that is 0.13 eV wider."]}, "run_times": {"this_property": ["Our DFT code, r²SCAN+U single point with density of states (18 atoms, 108 k-points, 864-point k-mesh for the density of states, spin-polarised): 30 s on 16 vCPUs (AMD EPYC)."]}}